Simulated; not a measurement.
{"formula": "Ca2ZnN2", "space_group": "I4/mmm", "property": "point defect", "of": {"defect": "interstitial H"}, "method": {"name": "r²SCAN supercell at one k-point, searched from several starting structures in PBEsol, corrected for its size, and set against HSE06's band edges", "program": "VASP 6.6.1, with our DFT code for the band edges and the permittivity, and pydefect 0.10.1 for the correction", "known_error": "Hydrogen's levels were 0.07 eV from measured ones on average in eight semiconductors; formation energies were 0.5 eV off for Schottky and Frenkel pairs, nearly all in halides, and a like calculation of neutral oxygen vacancies was 0.8 eV off."}, "notes": ["Charges from +1 to −1 were calculated, in a supercell of 60 atoms whose images lie 10.1 Å apart. There, at one mean-value k-point, away from Γ, VASP relaxed ten defect structures with PBEsol, and then, with r²SCAN, the best at each charge that the defect held. A relaxation stops, often at its first step in the second functional, once it is predicted to gain under 4 meV more in the first or 8 meV in the second, and that gain is counted. One that runs out of steps may have up to 50 meV left. The size correction (after Kumagai and Oba) uses a static permittivity of 14.0 to 14.1 by axis.", "Only its likeliest places were calculated, so a lower one may have been missed. Only the nearest neighbours are listed, so longer bonds may be left out."], "structure": {"cell": {"a": 3.571, "c": 12.503}, "sites": [["Ca", "4e", 0, 0, 0.3369], ["Zn", "2a", 0, 0, 0], ["N", "4e", 0, 0, 0.1456]], "relaxed_in": "r²SCAN", "starting_structure": "a measured one from the Crystallography Open Database"}, "values": {"host_band_gap_eV": 1.65, "stable_charges": [1, -1], "transition_levels": [{"charges": "+1/-1", "above_valence_band_eV": 1.13, "below_conduction_band_eV": 0.52}], "formation_energy_with_fermi_level_at_valence_band_top_eV": {"+1": -0.28, "-1": 1.97}, "formation_energy_with_fermi_level_in_mid_gap_eV": 0.54, "growth_for_these_energies": {"favours_the_defect": "most", "chemical_potentials_from_elements_at_0_K_eV": {"H": -0.71}, "in_equilibrium_with": ["H₂ gas at 1000 K and 1 bar"]}}, "ground_state": {"method": "r²SCAN", "program": "our DFT code", "energy_above_hull_meV_per_atom": 0, "magnetic_order": "none"}, "notes_on_the_results": {"notes": ["Aligned by the mean electrostatic potential, HSE06's valence-band top lies 0.48 eV below r²SCAN's, and its conduction-band bottom 0.15 eV above r²SCAN's, whose gap is 1.01 eV with the supercell's settings. Unless it is said below, a deep level stays put while those edges move, so its depth changes by that edge's shift.", "The level (+1/−1) takes more than one electron at once (negative U), and there the charge 0 lies 0.44 eV higher by a hydrogen-like estimate.", "At a charge of +1, it has 1 N at 1.05 Å. At a charge of −1, it has 2 Zn at 2.02 Å and 2 Ca at 2.10 Å.", "H₂ is taken as no richer than at 1000 K and 1 bar, and all else is at 0 K. With the Fermi level less than 0.28 eV above the valence-band top its energy is below zero, so it would form until it had pushed the Fermi level back.", "The remaining notes are on the crystal's structure and ground state.", "At its size, the gap in r²SCAN is typically 20 to 40% too narrow, by our tests, and can be under half the real one."]}, "run_times": {"this_property": ["Our DFT code, r²SCAN single point (5 atoms, 147 k-points): 5 s on 4 vCPUs (AMD EPYC).", "Our DFT code, HSE06 single point with band energies (5 atoms, 243 k-points, bands at 4 k-points): 34 s on 16 vCPUs (AMD EPYC).", "Our DFT code, r²SCAN single point with band energies (5 atoms, 243 k-points, bands at 4 k-points): 5 s on 4 vCPUs (AMD EPYC).", "Our DFT code, r²SCAN DFPT Γ-point phonons, permittivity and Born charges with their ground state (5 atoms, 288 k-points, further k-points of its own for the field's response): 30 s on 4 vCPUs (Intel Xeon 6975P-C).", "pydefect, finite-size charge corrections, 10 runs: 2 to 4 s each on 4 vCPUs (Intel Xeon), summing to 22 s.", "Its runs, timed or not, include those on the perfect crystal, and any on an element, but not those behind its hull of competing phases."]}}